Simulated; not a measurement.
{"formula": "Bi2O2ICl", "space_group": "P4mm", "property": "refractive index and optical absorption", "method": {"name": "r²SCAN+rVV10 by independent particles, moved to HSE06's gap, without excitons, local fields, phonons or spin–orbit coupling", "program": "dft", "known_error": "In our tests on 54 crystals with direct gaps over 1.2 eV, it missed the refractive index measured below the gap by 3% on average, while Abbe numbers were about a quarter too high, and absorption near the edge was often only half the measured."}, "notes": ["Local fields would lower the index and the absorption most for light polarised perpendicular to its layers. In our tests on four layered semiconductors, that index less the one within the layers was 0.2 to 0.6 too high, so a large birefringence may be half the real one, and a small one many times too small or of the wrong sign. If p, d or f levels of Bi and I form a band edge, spin–orbit coupling mixes them, which can brighten a weak or forbidden transition, though not one that parity forbids, and can shrink the spread between polarisations.", "The onsets share the error of HSE06's gap. In our tests on 56 compounds of Tl, Pb or Bi, HSE06 without spin–orbit coupling missed the measured gap by 0.5 eV on average, and was usually too wide.", "The remaining notes are on the crystal's structure and ground state.", "The gap in r²SCAN+rVV10 is typically 20 to 30% too narrow, by our tests.", "With spin–orbit coupling a gap in r²SCAN+rVV10 is usually too narrow, so it needn't be nearer the real one than the gap without."], "caution": "Some of these results are doubtful; see the notes after them.", "values": {"refractive_index_at_long_wavelengths": 2.51, "electronic_permittivity": 6.28, "refractive_index_at_589_nm": 2.65, "refractive_index_at_589_nm_by_polarisation": {"across c": 2.72, "along c": 2.5}, "birefringence_at_long_wavelengths": 0.182, "birefringence_at_589_nm": 0.216, "abbe_number": null, "onset_of_direct_absorption_at_1_per_μm_eV": 3.12, "onset_above_band_gap_eV": 0.77, "onset_of_direct_absorption_at_10_per_μm_eV": 3.93, "direct_absorption_at_589_nm_per_μm": 0, "efficiency_of_an_ideal_solar_cell_0.5_μm_thick_by_direct_absorption_percent": 2.9}, "structure": {"cell": {"a": 3.934, "c": 8.356}, "sites": [["Bi", "1a", 0, 0, 0], ["Bi", "1b", 0.5, 0.5, 0.2963], ["O", "2c", 0.5, 0, 0.1484], ["I", "1a", 0, 0, 0.5187], ["Cl", "1b", 0.5, 0.5, 0.8417]], "relaxed_in": "r²SCAN+rVV10", "starting_structure": "a calculated one, made by putting other elements into a structure from the Materials Project or the Crystallography Open Database and relaxing it with the learned potential PET-OMat"}, "ground_state": {"method": "r²SCAN+rVV10", "program": "dft", "energy_above_hull_meV_per_atom": 12, "magnetic_order": "none"}, "notes_on_the_results": {"notes": ["Every transition is moved up by 0.51 eV, which makes the least direct gap 2.88 eV, as in HSE06. The band gap in HSE06 is 2.34 eV, and without phonons nothing is absorbed between the two.", "The transition across r²SCAN+rVV10's least direct gap, at Z, is weak: its Kane energy 2|p|²/m is 0.40 eV, as a mean over polarisations (0.60 across c and 0.00 along c). That is summed over the 2 transitions within about 0.03 eV of the lowest. The first transition at that point whose mean Kane energy is 1 eV or more lies 0.69 eV higher.", "Some polarisation reaches 1 per μm at 3.05 eV, and at 3.27 eV all of them do, a spread of 0.22 eV. By axis, it is first reached at 3.05 eV across c and 3.27 eV along c.", "Up to 10 eV, the mean ε₂, smoothed by 0.1 eV, has a peak of 13 at 5.7 eV.", "The mean index rises by 0.1191 from 656 to 486 nm, for an Abbe number of 13.8, which doesn't count, since with phonons the crystal would absorb some of that light across its indirect gap.", "Sunlight (AM1.5G) offers 8.3 mA/cm² above the band gap of 2.34 eV, of which a film 500 nm thick on a mirror, with no reflection at its front, absorbs 1.6 by direct transitions. With only the radiative loss of a perfect absorber with that gap, a film's efficiency would be 2.9%. With so indirect a gap a real film also absorbs with a phonon's help, as silicon does, and could be far more efficient.", "Spin–orbit coupling, which is left out, narrows the least direct gap by 0.71 eV, and may move the onsets by as much. A solar cell's efficiency could be far from this one."]}, "run_times": {"this_property": ["HSE06 single point (6 atoms, 64 k-points): 11 s on 16 vCPUs (AMD EPYC).", "r²SCAN+rVV10 single point with independent-particle optics (6 atoms, 128 k-points, 59 bands, k·p interpolation between the k-points): 21 s on 4 vCPUs (Intel Xeon).", "r²SCAN+rVV10 single point with independent-particle optics (6 atoms, 128 k-points, 1 k-point for the optics, 11 empty bands): 13 s on 4 vCPUs (Intel Xeon).", "Together these used 5.2 vCPU-minutes."]}}